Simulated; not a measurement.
{"formula": "AlMo4Se8", "space_group": "F-43m", "property": "Bader charges", "method": {"name": "r²SCAN, with Bader's analysis of the density", "program": "our DFT code", "known_error": "In our tests on over 100 crystals, our DFT code's and VASP's mean charges of an element differed by 0.01 e in the median, and by about 0.3 e at most, in perchlorates, where our DFT code's match a calculation with all the electrons."}, "notes": ["Sites are numbered by element in the order of the structure's list, and are given only where an element's atoms differ by 0.05 e or more.", "A Bader charge is not an oxidation state: in a salt it's usually smaller, and in an alloy it also counts how the atoms share the space.", "Our own script averages the atoms' charges, and gives any maximum of the density on a bond between two like atoms of a non-metal or metalloid to those atoms.", "The remaining notes are on the crystal's structure and ground state.", "r²SCAN can choose the wrong magnetic order, or give one to a crystal that really has none."], "caution": "The crystal's structure or ground state is in some doubt; see the notes after the results.", "values": {"mean_charges_e": {"Al": 2.2, "Mo": 1.05, "Se": -0.8}, "charges_of_unlike_sites_e": {"Se1": -1.05, "Se2": -0.55}, "mean_basin_volumes_Å3": {"Al": 6.5, "Mo": 14.2, "Se": 25.7}}, "structure": {"cell": {"a": 10.252}, "sites": [["Al", "4a", 0, 0, 0], ["Mo", "16e", 0.4007, 0.4007, 0.4007], ["Se", "16e", 0.1353, 0.1353, 0.1353], ["Se", "16e", 0.6351, 0.6351, 0.6351]], "relaxed_in": "r²SCAN", "starting_structure": "a calculated one, made by putting other elements into a structure from the Materials Project or the Crystallography Open Database and relaxing it with the learned potential PET-OMat"}, "ground_state": {"method": "r²SCAN", "program": "our DFT code", "energy_above_hull_meV_per_atom": 8, "magnetic_order": "ferromagnetic", "kind_of_order_is_decided_in_this_method": false}, "notes_on_the_results": {"notes": ["The remaining notes are on the crystal's structure and ground state.", "The magnetic order is undecided, since the lowest states are too close to rank with confidence.", "A distortion to a lower symmetry strains the crystal by up to 0.9% and shifts atoms by up to 0.05 Å, which is averaged out in the structure that is given.", "In r²SCAN, a gap as narrow as this crystal's is often half the real one, or less."]}, "run_times": {"this_property": ["Our DFT code, r²SCAN single point with Bader charges (13 atoms, 144 k-points, spin-polarised): 45 s on 16 vCPUs (Intel Xeon)."]}}